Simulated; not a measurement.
{"formula": "Ac2HgF8", "space_group": "C2/m", "property": "refractive index and optical absorption", "method": {"name": "r²SCAN by independent particles, moved to HSE06's gap, without excitons, local fields, phonons or spin–orbit coupling", "program": "dft", "known_error": "In our tests on 54 crystals with direct gaps over 1.2 eV, it missed the refractive index measured below the gap by 3% on average, while Abbe numbers were about a quarter too high, and absorption near the edge was often only half the measured."}, "notes": ["If p, d or f levels of Hg form a band edge, spin–orbit coupling mixes them, which can brighten a weak or forbidden transition, though not one that parity forbids, and can shrink the spread between polarisations.", "The onsets rest on HSE06's gap, which is too narrow in such halides, and leave out excitons, which lower a real edge and so take back part of that error. In our tests on five, that gap lay from 1.5 eV under the measured edge of absorption to 0.3 above it.", "Coordinates of k are in the reciprocal axes of the conventional cell.", "The remaining notes are on the crystal's structure and ground state.", "The gap of a halide in r²SCAN is typically 25 to 35% too narrow, by our tests.", "With spin–orbit coupling a gap in r²SCAN is usually too narrow, so it needn't be nearer the real one than the gap without."], "caution": "Some of these results are doubtful; see the notes after them.", "structure": {"cell": {"a": 14.52, "b": 4.233, "c": 5.654, "beta": 112.35}, "sites": [["Hg", "2a", 0, 0, 0], ["Ac", "4i", 0.3353, 0, 0.3367], ["F", "4i", 0.0974, 0, 0.7885], ["F", "4i", 0.1645, 0, 0.3848], ["F", "4i", 0.2848, 0, 0.8676], ["F", "4i", 0.4872, 0, 0.7365]], "relaxed_in": "r²SCAN", "starting_structure": "a calculated one from the Alexandria database"}, "values": {"refractive_index_at_long_wavelengths": 1.65, "electronic_permittivity": 2.72, "refractive_index_at_589_nm": 1.66, "refractive_index_at_589_nm_by_polarisation": {"at 45° from a": 1.65, "along b": 1.66, "at 22° from c": 1.68}, "birefringence_at_long_wavelengths": 0.026, "birefringence_at_589_nm": 0.027, "abbe_number": 71, "onset_of_direct_absorption_at_1_per_μm_eV": 6.05, "onset_above_band_gap_eV": 0.62, "onset_of_direct_absorption_at_10_per_μm_eV": 6.4, "direct_absorption_at_589_nm_per_μm": 0, "efficiency_of_an_ideal_solar_cell_0.5_μm_thick_by_direct_absorption_percent": 0.0}, "ground_state": {"method": "r²SCAN", "program": "dft", "energy_above_hull_meV_per_atom": 37, "magnetic_order": "none"}, "notes_on_the_results": {"notes": ["Every transition is moved up by 1.40 eV, which makes the least direct gap 5.76 eV, as in HSE06. The band gap in HSE06 is 5.42 eV, and without phonons nothing is absorbed between the two.", "The transition across r²SCAN's least direct gap, at a point near k = (0.09, 0, 0.1), is weak: its Kane energy 2|p|²/m is 0.11 eV, as a mean over polarisations. The first transition at that point whose mean Kane energy is 1 eV or more lies 0.48 eV higher.", "Some polarisation reaches 1 per μm at 5.80 eV, and at 6.13 eV all of them do, a spread of 0.33 eV. The first polarisation lies at 42° from c and the last at 30° from a, 79° apart. In between, the strongest absorption falls back to 1.4 per μm, at 6.05 eV.", "Up to 13 eV, the mean ε₂, smoothed by 0.1 eV, has peaks of 0.95 at 7.0 eV and 1.5 at 9.4 eV.", "Spin–orbit coupling, which is left out, narrows the least direct gap by 0.19 eV, and may move the onsets by as much."]}, "run_times": {"this_property": ["HSE06 single point with band energies (11 atoms, 48 k-points, bands at 4 k-points): 32 s on 16 vCPUs (Intel Xeon).", "r²SCAN single point with independent-particle optics, 2 runs (11 atoms, 120 k-points): 30 s (1 k-point for the optics, 44 empty bands) and 5.7 min (59 empty bands, k·p interpolation between the k-points) on 4 vCPUs (Intel Xeon).", "Together these used 33 vCPU-minutes."]}}